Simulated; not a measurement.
{"formula": "Bi3FeO6", "space_group": "Cmc2_1", "property": "surface energy and band edges", "of": {"face": "(1 1 0)", "termination": "O, with Bi at 0.14 Å, O at 0.24 Å and Fe at 1.00 Å beneath it as cut"}, "method": {"name": "r²SCAN+U (U = 2.5 eV on Fe) on a slab, with HSE06 for the band edges that are marked so", "program": "dft", "known_error": "Magnets with a gap are untested, and on ten faces of other crystals ionisation energies were on average 0.8 eV too low in r²SCAN and 0.4 eV off in HSE06, and up to 1.7 and 1.1 too low. No slab in those tests had a U."}, "notes": ["The slab was started in the crystal's magnetic order, and no other was tried at the face.", "The moments are sizes, for each element's outermost atoms, however deep those lie. Each is within a sphere whose radius is about 0.4 of its atom's shortest bond, so a change in that bond at the face changes the value by that alone.", "The cut breaks 14.4 Bi–O (2.27 to 2.55 Å) bonds per nm², for the two new faces together.", "With a U, the d or f electrons at a face may have several states, and no other was sought.", "The slab is bare and stoichiometric. A learned potential (PET-OMat) chose its cut and starting positions, from which r²SCAN+U relaxed it, with its middle held. A reconstruction may have been missed.", "The remaining notes are on the crystal's structure and ground state.", "In our tests on oxides, the gap in r²SCAN with a U missed measured ones by 0.5 eV on average, and was about as often too wide as too narrow.", "With spin–orbit coupling a gap in r²SCAN+U is usually too narrow, so it needn't be nearer the real one than the gap without.", "r²SCAN+U can choose the wrong magnetic order, or give one to a crystal that really has none."], "caution": "Some of these results are doubtful; see the notes after them.", "values": {"surface_energy_J_per_m2": null, "ionisation_energy_eV": 5.48, "electron_affinity_eV": 3.2, "ionisation_energy_hse06_eV": 5.94, "electron_affinity_hse06_eV": 2.87, "gap_at_face_eV": 2.28, "tensile_surface_stress_averaged_over_directions_N_per_m": 0.1, "outer_atoms_move_out_from_slab_middle_A": {"O": -0.32}, "moment_within_spheres_of_topmost_atoms_μB": {"Fe": 3.73}, "their_moment_within_spheres_in_the_crystal_μB": {"Fe": 3.71}}, "structure": {"cell": {"a": 9.514, "b": 11.79, "c": 5.501}, "sites": [["Bi", "4a", 0, 0.1028, 0], ["Bi", "8b", 0.193, 0.3836, -0.0131], ["Fe", "4a", 0, 0.3062, 0.5401], ["O", "4a", 0, 0.2743, 0.2079], ["O", "4a", 0, 0.442, 0.72], ["O", "8b", 0.1526, 0.0342, 0.2521], ["O", "8b", 0.163, 0.2468, 0.701]], "relaxed_in": "r²SCAN+U (U = 2.5 eV on Fe)", "starting_structure": "a calculated one from the Alexandria database", "slab": {"atoms": 60, "thickness_A": 22.2, "surface_cell": {"a": 5.5, "b": 7.57, "gamma": 90.0}}}, "ground_state": {"method": "r²SCAN+U", "program": "dft", "energy_above_hull_meV_per_atom": 70, "magnetic_order": "antiferromagnetic"}, "notes_on_the_results": {"notes": ["Relaxed in a learned potential, the crystal would itself distort in this face's cell. That may have lowered the surface energy by up to 0.04 J/m², so it isn't given as a value. The slab's free planes may have distorted too, so its other values are less sure.", "The surface stress isn't converged with thickness: a thinner slab gives -0.2 N/m.", "The values leave out spin–orbit coupling, which takes the crystal's gap from 2.28 to 2.13 eV, and can move both band edges."]}, "run_times": {"this_property": ["The learned potential PET-OMat, first guess at the structure, which DFT may not use (20 atoms): 10 s on 4 vCPUs (Intel Xeon).", "The learned potential PET-OMat, screening and relaxations of candidate slabs, 3 runs (at most 96 atoms): from 62 s (1 face) to 3.9 min (12 faces) on 16 vCPUs (Intel Xeon), summing to 6.2 min.", "r²SCAN+U relaxation in a fixed cell, 6 runs (spin-polarised, cell with vacuum): from 72 s (40 atoms, 9 k-points, 9 steps) to 8.9 min (100 atoms, 6 k-points, 11 steps) on 16 vCPUs (AMD EPYC), summing to 20 min.", "r²SCAN+U single point, 12 runs (spin-polarised): from 12 s (20 atoms, 48 k-points) to 2.8 min (100 atoms, 8 k-points, cell with vacuum) on 16 vCPUs (AMD EPYC), summing to 11 min.", "r²SCAN+U single point with band energies, 3 runs (spin-polarised, cell with vacuum): from 2.8 min (60 atoms, 12 k-points, bands at 18 k-points) to 6.8 min (100 atoms, 8 k-points, bands at 22 k-points) on 16 vCPUs (AMD EPYC), summing to 13 min.", "r²SCAN+U single point with band energies (20 atoms, 36 k-points, bands at 1 k-point, spin-polarised): 40 s on 4 vCPUs (AMD EPYC).", "HSE06 single point with band energies (20 atoms, 36 k-points, bands at 2 k-points, spin-polarised): 2.0 min on 16 vCPUs (AMD EPYC).", "HSE06 single point, 2 runs (40 atoms, 6 k-points, spin-polarised, cell with vacuum): 37 to 39 min each on 16 vCPUs (AMD EPYC).", "HSE06 single point (60 atoms, 6 k-points, spin-polarised, cell with vacuum): 65 min on 32 vCPUs (AMD EPYC).", "Together these used 69 vCPU-hours.", "These runs were for 3 cuts of its faces together."]}}